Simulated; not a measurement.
{"film": "amorphous Ga–Zn oxide (Ga:Zn = 2:1)", "defect": "one H in an oxygen vacancy", "method": "Plane-wave PAW DFT in VASP 6.6.1, with the potentials In_d, Ga_d_GW, Zn, O and H, at 450 eV, in a periodic amorphous cell of about 72 metal atoms, made self-consistent at the one k-point (¼, ¼, ¼). Each run begins with a rough one in PBEsol, which in a charged cell gives a BRMIX warning, as it starts from neutral atoms. Every run is a single point at a structure that r²SCAN relaxed in our DFT code, in a cell that a learned potential had quenched. A defect's structure is a minimum from a search about one site. It needn't be the lowest there, nor its charge the stable one. The cell has one defect for about 100 O, and a uniform background cancels any charge. Its O are matched to the perfect film's by the least movement, which also names any vacant site, and a distance from the defect is from the nearest of that site and its H. r²SCAN and LAK are meta-GGAs, and HSE06 is a screened hybrid. A quadrupole coupling, as NMR sees it, is C_Q = eQV_zz/h, where V_zz is the largest principal value in size of the electric field gradient at the nucleus, with the atoms at rest and no spin. η is that tensor's asymmetry, from 0 to 1, and near 1 the sign of C_Q means little. Q is 2.85783 for ²H, −25.58 for ¹⁷O, 772 for ¹¹⁵In, 107 for ⁷¹Ga and 122 for ⁶⁷Zn, in mb (Pyykkö, Mol. Phys. 116, 1328, 2018), the last good to 8%. The cores are frozen, so their polarisation is left out. The atoms described are any H, any hydroxyl's O, the nearest metal to any H on metal and, where electrons are trapped, the nearby metal or pair of metals whose spheres gain most s electrons in r²SCAN. Beside an H, those must also match the metals that hold the electrons in our DFT code. If that leaves no O or no metal, the most changed one is added, which is that within 4 Å whose 1s level the defect moves most, up or down. In, Ga and Zn count as bonded to O within 2.65, 2.35 and 2.5 Å, and to H within 2.45, 2.2 and 2.25, and H to O within 1.3.", "film's_making": "The film is modelled by 8 cubic, periodic and stoichiometric cells of 168 atoms, with no surface and no hydrogen of their own. A learned potential cooled each from a melt, at 10 K/ps from 1,900 to 700 K, at no pressure. r²SCAN relaxed the cells to zero pressure, though a cube keeps a shear stress of about 1 GPa, and aged them: it put a vacancy (neutral, and +2) or a proton at each O, or a hydride beside each metal atom, relaxed, undid that and relaxed again, and kept any form that was over 0.04 eV lower with no O–O or metal–metal bond. A wider search can still find lower ones. A sputtered or ALD film isn't made so, and its structure may differ.", "known_errors": "Against PySCF's r²SCAN with all electrons in 11 small molecules, the gradients at In, Ga and Zn were on average 10 to 12% too small with the usual potentials, and 2 to 4% with semicore ones, which free the next s and p shells. With either they were about 4% too small at O, and 3% too large at H. In four cells of amorphous InGaZnO₄, semicore potentials raised In's by 10%, Ga's by 9% and Zn's by 4%. No value here is corrected for that. In five defects' cells with the usual potentials, a cutoff of 600 eV or four k-points moved an element's in r²SCAN by under 1% on average. No larger cell was tried, and no second code has repeated a film.", "lab_check": "Against seven measured couplings of Zn, Ga and O in crystalline oxides and hydroxides, r²SCAN's median miss was 20%, which misses our bar of 15%, LAK's 20% and HSE06's 18%. r²SCAN's were 20 to 26% too small at three Ga, 43% at the one Zn, and up to 17% too large at three O. With semicore potentials, which we tried afterwards, its median miss was 18%. We found none at In or H, or in a film.", "series": "Quadrupole couplings: single H atoms in oxygen vacancies in amorphous Ga–Zn oxide (Ga:Zn = 2:1)", "cell": {"name": "cell 2, site 126", "atoms_with_no_defect": "Ga48 Zn24 O96", "side_Å": 12.77, "film's_density_g/cm³": 5.08}, "charge": "−1", "hydrogen_is": "H on metal", "metals_about_the_vacant_site_in_the_perfect_film": "Ga2Zn2", "atoms_within_4_Å_of_the_defect_or_described_below,_by_their_numbers_in_this_cell,_xyz_in_Å": "the vacant site: -0.31 2.48 -1.60; H 167: 0.00 0.00 0.00; Ga 34: -1.06 2.94 -2.23; Ga 24: -0.69 1.62 -0.15; Zn 54: 1.52 -0.44 0.73; O 140: -0.59 4.64 -1.38; O 93: -0.12 3.02 -3.94; Ga 8: -0.45 -1.86 -1.52; O 136: 0.64 2.04 1.20; Zn 71: 1.96 3.42 -1.97; O 83: 0.06 -0.38 -2.47; O 122: -2.42 0.90 0.34; O 144: -1.72 -2.05 -0.07; O 121: 0.84 -1.87 1.92; O 127: 2.70 -0.61 -0.77; O 74: -2.55 2.84 -3.41; Ga 20: -2.64 -0.80 0.94; O 149: -1.66 3.25 1.03; Zn 63: 1.98 -0.03 -2.42; O 82: 2.46 1.85 -3.06; Ga 16: -1.34 4.86 0.28; O 131: 0.81 -3.05 -0.82; Zn 53: 1.13 1.63 -4.58; O 88: 1.63 4.89 -3.13; O 106: 3.09 0.68 1.53; O 124: 2.78 3.51 -0.26; O 80: -3.63 3.45 -0.94; Ga 0: 2.41 2.40 1.13; Ga 43: 0.66 -3.41 0.95; O 159: -2.12 -1.14 2.71; Zn 52: 0.29 6.09 -2.27; Ga 19: -0.37 -1.64 3.34; Ga 38: -3.45 2.53 0.62; Zn 70: -0.34 2.76 2.67; Ga 46: -1.65 3.35 -5.13", "about_this_form": ["A wider search in r²SCAN has since found a lower form at this site and charge.", "Its H is bonded as at charge +1, and metals nearby trap the two further electrons. Except in Ga-rich films with no In, such forms nearly always lie over their site's form at +1 in HSE06, even with the Fermi level at the conduction edge.", "The film doesn't go back once this defect is undone, so its changes include a lasting rearrangement."], "nuclei": [{"nucleus": "²H of atom 167", "is": "an H on metal", "neighbours_(and_how_many_O_each_metal_has)": "Zn at 1.75 Å (3 O), Ga at 1.76 Å (3 O); nearest O at 2.45 and 2.50 Å", "C_Q_MHz": {"r²SCAN": 0.049, "LAK": 0.051, "HSE06": 0.052}, "η": {"r²SCAN": 0.58, "LAK": 0.58, "HSE06": 0.57}}, {"nucleus": "¹⁷O of atom 80", "is": "the most changed O within 4 Å", "neighbours_(and_how_many_O_each_metal_has)": "Ga at 1.79 Å (4 O), Ga at 1.82 Å (5 O)", "from_the_defect_Å": 3.53, "in_the_perfect_film": "Ga at 1.85 Å (4 O), Ga at 1.87 Å (5 O), Ga at 2.20 Å (6 O)", "moved_from_there_Å": 0.43, "in_the_perfect_film_in_r²SCAN": {"C_Q_MHz": 4.64, "η": 0.55}, "C_Q_MHz": {"r²SCAN": -4.63, "LAK": -4.32, "HSE06": -4.85}, "η": {"r²SCAN": 0.77, "LAK": 0.78, "HSE06": 0.74}}, {"nucleus": "⁶⁷Zn of atom 54", "is": "the nearest metal to an H on metal", "neighbours": "O at 1.92, 1.98 and 2.08 Å; H at 1.75 Å; nearest metal Zn at 2.95 Å", "from_the_defect_Å": 1.75, "in_the_perfect_film": "O at 2.01, 2.02, 2.02 and 2.04 Å; nearest metal Zn at 2.89 Å", "moved_from_there_Å": 0.36, "in_the_perfect_film_in_r²SCAN": {"C_Q_MHz": 26.3, "η": 0.17}, "C_Q_MHz": {"r²SCAN": -20.7, "LAK": -20.9, "HSE06": -21.7}, "η": {"r²SCAN": 0.81, "LAK": 0.84, "HSE06": 0.78}}, {"nucleus": "⁷¹Ga of atom 34", "is": "a metal with a share of the trapped electrons", "neighbours": "O at 1.90, 1.95 and 1.95 Å; nearest metal Ga at 2.50 Å", "from_the_defect_Å": 1.09, "in_the_perfect_film": "O at 1.90, 1.93, 1.94, 1.97, 2.20 and 2.20 Å; nearest metal Ga at 2.86 Å", "moved_from_there_Å": 0.88, "s_electrons_gained_in_r²SCAN": 0.16, "in_the_perfect_film_in_r²SCAN": {"C_Q_MHz": -18.2, "η": 0.68}, "C_Q_MHz": {"r²SCAN": -25.9, "LAK": -27.1, "HSE06": -27.0}, "η": {"r²SCAN": 0.63, "LAK": 0.61, "HSE06": 0.61}}, {"nucleus": "⁷¹Ga of atom 24", "is": "a metal with a share of the trapped electrons", "neighbours": "O at 1.94, 1.94 and 2.23 Å; H at 1.76 Å; nearest metal Ga at 2.50 Å", "from_the_defect_Å": 1.74, "in_the_perfect_film": "O at 1.80, 1.88, 1.88 and 1.90 Å; nearest metal Zn at 3.04 Å", "moved_from_there_Å": 0.29, "s_electrons_gained_in_r²SCAN": 0.1, "in_the_perfect_film_in_r²SCAN": {"C_Q_MHz": -16.0, "η": 0.65}, "C_Q_MHz": {"r²SCAN": -17.5, "LAK": -19.1, "HSE06": -18.3}, "η": {"r²SCAN": 0.91, "LAK": 0.83, "HSE06": 0.9}}], "other_atoms_within_4_Å": {"columns": "the atom (and its neighbours), its distance from the defect in Å, C_Q in MHz in the perfect film in r²SCAN, the same here in r²SCAN, LAK and HSE06, and η here in r²SCAN", "rows": ["O 140 (Ga2Zn) 2.19 5.22 4.96 4.69 5.14 0.28", "O 93 (Ga3Zn) 2.40 -1.90 2.52 2.40 2.60 0.58", "Ga 8 (4 O) 2.44 -16.5 21.2 21.2 22.0 0.61", "O 136 (Ga2Zn) 2.45 4.46 4.96 4.67 5.12 0.41", "Zn 71 (3 O, was 4 O) 2.48 8.4 42.8 43.6 43.2 0.43", "O 83 (GaZn2, was Ga2Zn2) 2.51 -3.94 4.46 4.26 4.56 0.88", "O 122 (Ga3) 2.60 5.78 5.38 4.93 5.63 0.43", "O 144 (Ga3) 2.67 5.77 6.19 5.86 6.35 0.12", "O 121 (Ga2Zn) 2.81 5.41 5.17 4.78 5.34 0.31", "O 127 (Zn3, was GaZn3) 2.87 3.30 3.93 3.68 4.12 0.09", "O 74 (Ga3) 2.91 3.89 4.77 4.47 4.93 0.16", "Ga 20 (4 O) 2.91 -8.1 -10.4 -10.4 -10.8 0.87", "O 149 (Ga3Zn, was Ga2Zn) 3.06 3.84 -2.50 -2.41 -2.61 0.64", "Zn 63 (4 O, was 5 O) 3.13 -28.1 -12.2 -12.3 -13.0 0.69", "O 82 (GaZn3) 3.19 -4.36 3.74 3.61 3.81 0.82", "Ga 16 (4 O) 3.21 -14.9 14.3 14.5 15.0 0.63", "O 131 (Ga2Zn) 3.26 5.36 6.11 5.76 6.29 0.45", "Zn 53 (4 O) 3.41 -42.0 -29.9 -30.2 -31.5 0.36", "O 88 (GaZn3) 3.45 2.87 3.69 3.51 3.79 0.94", "O 106 (Ga2Zn2) 3.51 2.58 -2.37 -2.23 -2.51 0.96", "O 124 (GaZn2) 3.52 3.34 -2.90 2.67 -3.11 0.99", "Ga 0 (4 O) 3.58 27.8 22.6 22.6 23.5 0.14", "Ga 43 (4 O) 3.60 17.5 20.9 20.9 21.8 0.14", "O 159 (Ga3) 3.62 6.29 6.19 5.83 6.39 0.09", "Zn 52 (4 O) 3.72 16.3 -24.1 -24.2 -25.3 0.63", "Ga 19 (4 O) 3.74 -15.0 -18.6 -18.7 -19.6 0.65", "Ga 38 (5 O) 3.85 -10.0 -6.1 6.1 6.4 0.99", "Zn 70 (4 O) 3.85 28.4 37.7 38.3 38.1 0.36", "Ga 46 (5 O) 3.87 9.2 4.7 4.7 4.9 0.98"]}, "run_times": ["r²SCAN ground state, with core levels and field gradients, in VASP, 2 runs (168 atoms): 451 to 551 s each on 16 vCPUs (AMD EPYC, Intel Xeon).", "LAK ground state, with core levels and field gradients, in VASP (168 atoms): 726 s on 16 vCPUs (AMD EPYC).", "HSE06 ground state, with core levels and field gradients, in VASP (168 atoms): 3,652 s on 16 vCPUs (AMD EPYC)."]}